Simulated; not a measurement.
{"kind": "the pinning of a ferroelectric domain wall by a point defect", "material": "HfO₂", "phase": "the polar orthorhombic phase (Pca2₁), with its long axis a, its polar and spacer layers of oxygen stacked along b, and its polar axis c. Its non-polar parent is taken as the cubic fluorite", "condition": "on its own relaxed lattice", "wall": "180° wall on (100), with the tetragonal pattern reversed and the polar layers in register", "domains": "B is A under the operation (a,b,−c) about a cation's site of the cubic fluorite. The tetragonal pattern is the oxygen columns' alternating shift along a.", "route": "As the wall moves, the threefold oxygens pass through the cations' plane, into the next tetrahedron along c.", "defect": "Y in place of Hf paired with a vacancy of O, with a charge of +1", "site": "at (0, 0, 0) and (0.25, −0.25, −0.25) of the non-polar parent's cell. The oxygen's site has 3 cation neighbours in A and 3 in B", "method": "Plane-wave PAW DFT at 0 K, with no applied field and no zero-point energy, in our DFT code, whose builds are named with the runs below. The main method is r²SCAN+rVV10, on whose forces the structures were relaxed. The periodic cell has 192 sites and two walls, and is 42 Å long. Its vectors are held at the clean cell's, midway through a step. The defect repeats every 7.1 Å along the wall, one to 51 Å², and every energy is for that area. A uniform background balances its charge, with no correction. Its images make a charged sheet, whose field can attract a wall that is more polarisable than a domain. One wall was put at 6 places, 2.6 Å apart. At each, the defect began on its own site, wherever the switching had carried that, and its diffusion wasn't searched. Deep in a domain the defect lies 11.1 Å or more from either wall. Each time DFT relaxed it, the learned potential PET-MAD then relaxed 11 shaken copies, and DFT tried the lowest other forms that it found, and those from the wall's other places, if any. PET-MAD also relaxed up to 27 starts each time with one nearby oxygen moved by about 1 Å. DFT tried up to three low forms from those, and any like forms from the other places, short of a hop, which lowered none of the structures. Switching carries one part of the defect along, and a wall that leaves it behind wasn't calculated. A wall's stated distance leaves out any slide or lean of under a fifth of a step. At its lowest place, the host's moves and any empty site count from a clean cell whose wall lies only about there, which can shift them by 0.1 Å or more. A climbing elastic band joins each place to the next. It began on the clean wall's path, and on another too where PET-MAD found a lower one from other orders of the moving rows. The values in r²SCAN, PBEsol, LDA and HSE06 are single points on the main method's structures, stretched to each one's own lattice, which tend to agree better than separate relaxations would. Our DFT code's energies are on a shifted 2×2×1 k-mesh, at a cutoff of 540 eV (510 in HSE06). Its search for lower electronic states was on for each of those points, which were closed shells, without spin.", "numerical_checks": "For 55 cases in AlN, GaN and ZnO, a cell of 1.5 or 2 times the area, with longer columns, changed 54 bindings by 0.012 eV on average (7% of their mean size, and 0.15 eV at most, though some under 0.04 eV rose by half or more), and one by 0.22 eV, or 46% (GaN's N vacancy with a charge of +3, which took another form in the wider cell). But the barrier through the defect, less the clean wall's, fell in 46 of the 47 that have one, on average by about 100% of its mean size, and in nine enough to change its sign. For three defects in PbTiO₃, at 2.25 times the area, those two changes were 27% and 87%. For six at HfO₂'s Pbca wall, at twice the area, they were 7% and 104%, and for a charged vacancy the second changed sign. At another of HfO₂'s (010) walls three bindings fell by 8 to 38%, most for a charged vacancy that had held the wall partway through a step. So barriers, and such bindings, hold only for the cell that is named. Other walls of fluorites, and the niobates, hadn't been compared so. In 16 cases VASP's bindings on the same structures differed by 4% on average. Three times as many shaken copies changed none of 15 defects in AlN, HfO₂ and PbTiO₃ by over 1 meV, but shakes can miss a lower form altogether. Only fluorites can have had such starts, and the method says if they did. ", "series": ["The 180° wall on (100), with the tetragonal pattern reversed and the polar layers in register, moving so that the threefold oxygens pass through the cations' plane, into the next tetrahedron along c, in HfO₂, on its own relaxed lattice, with a defect at (0, 0, 0) and (0.25, −0.25, −0.25) of the non-polar parent's cell, in a supercell of 192 sites, changing the defect", "The 180° wall on (100), with the tetragonal pattern reversed and the polar layers in register, moving so that the threefold oxygens pass through the cations' plane, into the next tetrahedron along c, with Y in place of a cation paired with a vacancy of O, with a charge of +1, at (0, 0, 0) and (0.25, −0.25, −0.25) of the non-polar parent's cell, in a supercell of 192 sites, changing the crystal"], "lab_check": "No measured wall energy, barrier or binding energy was found for HfO₂ or ZrO₂, so these values are unchecked. Of the first twelve 180° walls calculated in Hf₀.₅Zr₀.₅O₂, the main method's lowest is the one that is locally Pbca, which is the one that has been imaged (PMC8814215). That is a weak test, since earlier calculations agree. A preprint's line scans find more La at two of HfO₂'s walls than in the domains (arXiv:2603.15041), and our mark, set beforehand, was that La paired with a vacancy binds by over 0.05 eV at more than half of the walls. It does so at four of the six that were calculated, one of them by only 0.07 eV, and the other two give no binding, since the vacancy hops. That too is weak, as it tests only a sign, and our rule for telling a hop was settled after those runs.", "doubts": ["Some of these results are doubtful; see the notes after them."], "frame": "The wall lies in the xy plane, with the domain A above it and B below, and a step moves it upwards, so that B grows. From the non-polar parent, A's cations are shifted against its anions towards +x, and B's towards −x, and at a 90° wall both towards +z as well. A row is a line of atoms along x.", "meanings": "The binding energy is how far the lowest of the wall's places lies below the defect deep in the domain that it prefers. It's about zero or negative for a defect that repels the wall. It's counted from the named site, and another may be far lower even in a domain. The highest climb is the largest rise from any place to a later one as the wall passes, where steps beyond those calculated are taken to have the clean barrier.", "binding_energy_eV": {"r²SCAN+rVV10": 0.961, "r²SCAN": 1.008, "PBEsol": 0.924, "LDA": 0.901, "HSE06": 1.052}, "energy_deep_in_B_less_that_deep_in_A_eV": {"r²SCAN+rVV10": 0.15, "r²SCAN": 0.132, "PBEsol": 0.136, "LDA": 0.159, "HSE06": 0.126}, "clean_wall's_barrier_eV": {"r²SCAN+rVV10": 0.097, "r²SCAN": 0.09, "PBEsol": 0.103, "LDA": 0.124, "HSE06": 0.097}, "highest_climb_to_pass_the_defect_upwards_and_downwards_eV": {"r²SCAN+rVV10": [1.334, 1.134], "r²SCAN": [1.331, 1.164], "PBEsol": [1.254, 1.094], "LDA": [1.285, 1.1], "HSE06": [1.379, 1.214]}, "agreement": "The methods agree on the sign of the defect's binding energy to the wall, and span 14% of the largest value. The methods agree on the sign of the highest climb to pass the defect, in the harder direction, less the clean wall's barrier, and span 10% of the largest value.", "as_the_wall_passes": {"states": ["defect deep in A", "wall 7.2 Å below the pair's middle", "top of band 1", "wall 2.5 Å below the pair's middle, in a changed form", "top of band 2", "wall 0.7 Å below the pair's middle", "top of band 3", "wall 3.3 Å above the pair's middle", "top of band 4", "wall 5.9 Å above the pair's middle", "defect deep in B"], "energies_eV": {"r²SCAN+rVV10": [0.0, 0.067, 0.173, -0.435, -0.051, -0.961, 0.373, 0.237, 0.34, 0.159, 0.15], "r²SCAN": [0.0, 0.063, 0.156, -0.482, -0.072, -1.008, 0.323, 0.221, 0.314, 0.139, 0.132], "PBEsol": [0.0, 0.063, 0.17, -0.439, -0.081, -0.924, 0.33, 0.205, 0.312, 0.14, 0.136], "LDA": [0.0, 0.069, 0.198, -0.418, -0.072, -0.901, 0.383, 0.225, 0.352, 0.166, 0.159], "HSE06": [0.0, 0.065, 0.162, -0.523, -0.076, -1.052, 0.308, 0.228, 0.327, 0.137, 0.126]}}, "in_r²SCAN+rVV10": {"clean_wall_energy_mJ_per_m2": 268, "single_domain": {"lattice_Å": {"a": 5.231, "b": 5.018, "c": 5.043}, "change_of_polarisation_as_the_wall_passes_by_Berry_phases_µC_per_cm2": 136.1}, "deep_in_A": {"Y in place of Hf": {"distances_to_the_nearest_counter_ions_Å": [2.11, 2.18, 2.24, 2.26, 2.27, 2.28, 2.72, 3.46], "Bader_charge": 2.23}, "a vacancy of O": {"distances_of_the_nearest_counter_ions_from_the_empty_site_Å": [2.16, 2.26, 2.37, 3.24]}, "from_the_first_part_to_the_second_Å": [-1.86, 0.89, 0.65], "furthest_move_of_a_host_atom": "O, by 0.47 Å"}, "deep_in_B": {"Y in place of Hf": {"distances_to_the_nearest_counter_ions_Å": [2.16, 2.23, 2.25, 2.26, 2.3, 2.32, 2.39, 3.13], "Bader_charge": 2.25}, "a vacancy of O": {"distances_of_the_nearest_counter_ions_from_the_empty_site_Å": [2.24, 2.25, 2.37, 3.24]}, "from_the_first_part_to_the_second_Å": [-3.21, 0.93, 0.56], "furthest_move_of_a_host_atom": "O, by 0.43 Å"}, "at_the_lowest_of_the_wall's_places": {"Y in place of Hf": {"distances_to_the_nearest_counter_ions_Å": [2.12, 2.15, 2.18, 2.28, 2.34, 2.38, 2.72, 2.94], "Bader_charge": 2.23}, "a vacancy of O": {"distances_of_the_nearest_counter_ions_from_the_empty_site_Å": [2.22, 2.25, 2.66, 2.96]}, "from_the_first_part_to_the_second_Å": [-2.5, 0.74, 0.52], "furthest_move_of_a_host_atom": "O, by 0.46 Å"}}, "from_the_last_filled_level_to_the_first_empty_one_on_the_k-mesh_deep_in_A_deep_in_B_and_at_the_lowest_place_eV": {"about": "The charged sheet bends the bands across this cell, which can narrow these by 1 eV or more, and in a squat cell its images can widen them. So they're neither the crystal's gap nor a lone defect's level.", "r²SCAN+rVV10": [3.1, 3.21, 3.77], "HSE06": [4.13, 4.25, 4.79], "with_the_walls_and_no_defect": {"r²SCAN+rVV10": 4.75, "HSE06": 5.88}}, "structure_in_r²SCAN+rVV10": {"about": "The atoms within 3.9 Å of the first-named part of the defect at the lowest of the wall's places, in Å from it.", "atoms": ["Y 0.000 0.000 0.000", "O -0.945 1.791 -0.625", "O 1.168 -1.011 -1.488", "O 0.419 0.812 1.979", "O -1.455 -1.216 1.267", "O 1.152 -1.639 1.214", "O -1.450 -1.111 -1.522", "O 2.565 0.728 0.517", "O 1.608 1.618 -1.857", "Hf 2.376 -2.213 -0.344", "Hf 2.264 -0.118 2.406", "O -0.584 -3.226 -0.679", "Hf -2.558 -2.381 -0.237", "Hf -0.118 -2.386 -2.563", "O -0.811 0.924 -3.307", "Hf -0.166 -2.424 2.676", "Hf 2.485 2.637 -0.237", "Hf -0.152 2.647 -2.496", "Hf -0.208 2.535 2.693", "Hf -2.800 -0.228 2.495", "Hf 2.347 -0.023 -2.942", "O 1.122 3.388 1.212", "Hf -2.667 2.804 -0.344"]}, "notes_on_the_results": {"doubts": ["In 1 of the 7 relaxed structures, which are marked below, a host atom lies over 1 Å from its place in the clean cell, so the defect has changed its form there. Any value that rests on them includes that change, which in so narrow a cell can take in a whole layer of oxygen. Such a layer can be half reversed, so the wall's stated distances are then only nominal, a lower form at one place may have been refused as another's, and one step's barrier isn't like for like with other defects'.", "At 3 of its places the flat wall was no minimum, and all or part of it moved with no barrier.", "At its lowest place the wall is partway through a step. Holding it there costs more for a larger area, so the binding depends on the defects' spacing."]}, "run_times": ["r²SCAN+rVV10 relaxation of the unit cell in our DFT code, with starts or steps proposed by the learned potential PET-MAD, and its Berry phases (12 atoms): 73 s on 8 vCPUs (AMD EPYC).", "r²SCAN+rVV10 relaxations and elastic bands of a clean wall in our DFT code, with starts or steps proposed by the learned potential PET-MAD (96 atoms): 1,931 s on 8 vCPUs (AMD EPYC).", "r²SCAN+rVV10 single points in our DFT code, with a search for lower electronic states (96 atoms): 954 s on 8 vCPUs (AMD EPYC).", "r²SCAN+rVV10 relaxations and elastic bands of the clean wall in the defect's cell, in our DFT code, with starts or steps proposed by the learned potential PET-MAD (192 atoms): 2,864 s on 32 vCPUs (AMD EPYC).", "r²SCAN+rVV10 relaxations of the defect with the wall at one place, in our DFT code, with starts or steps proposed by the learned potential PET-MAD, 8 runs (191 atoms): 316 to 608 s each on 16 vCPUs (AMD EPYC).", "r²SCAN+rVV10 relaxations in our DFT code, where the defect's forms at the wall's places differed, from each other's, 2 runs (191 atoms): 1,857 to 2,480 s each on 16 vCPUs (AMD EPYC).", "a search by the learned potential PET-MAD for forms of the defect with one anion moved far, and r²SCAN+rVV10 relaxations in our DFT code of any low ones, 8 runs (191 atoms): 216 to 804 s each on 16 vCPUs (AMD EPYC, Intel Xeon).", "r²SCAN+rVV10 elastic bands of one step of the wall, in our DFT code, with starts or steps proposed by the learned potential PET-MAD, 4 runs (191 atoms): 1,923 to 4,454 s each on 16 vCPUs (Intel Xeon).", "r²SCAN+rVV10 single points in our DFT code, with a search for lower electronic states, 2 runs (191 to 192 atoms): 1,357 to 2,223 s each on 16 vCPUs (AMD EPYC, AMD EPYC 9R45).", "r²SCAN relaxation of the unit cell in our DFT code, with starts or steps proposed by the learned potential PET-MAD, and its Berry phases (12 atoms): 61 s on 8 vCPUs (AMD EPYC).", "r²SCAN single points in our DFT code, with a search for lower electronic states, 2 runs (191 to 192 atoms): 1,471 to 5,668 s each on 16 vCPUs (AMD EPYC, Intel Xeon).", "PBEsol relaxation of the unit cell in our DFT code, with starts or steps proposed by the learned potential PET-MAD, and its Berry phases (12 atoms): 63 s on 8 vCPUs (AMD EPYC).", "PBEsol single points in our DFT code, with a search for lower electronic states, 2 runs (191 to 192 atoms): 311 to 1,466 s each on 16 vCPUs (AMD EPYC, AMD EPYC 9755).", "LDA relaxation of the unit cell in our DFT code, with starts or steps proposed by the learned potential PET-MAD, and its Berry phases (12 atoms): 55 s on 8 vCPUs (AMD EPYC).", "LDA single points in our DFT code, with a search for lower electronic states, 2 runs (191 to 192 atoms): 309 to 1,940 s each on 16 vCPUs (AMD EPYC, Intel Xeon Platinum 8259CL).", "HSE06 relaxation of the unit cell in our DFT code, with starts or steps proposed by the learned potential PET-MAD (12 atoms): 63 s on 8 vCPUs (AMD EPYC).", "HSE06 single points in our DFT code, with a search for lower electronic states (192 atoms): 183 s on one H200.", "HSE06 single points in our DFT code, with a search for lower electronic states (191 atoms): 298 s on one H100."]}